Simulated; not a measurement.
{"formula": "Sr2AgO2Cl", "space_group": "R-3m", "property": "effective masses", "method": {"name": "r²SCAN without spin–orbit coupling or phonons, as the bare bands' conductivity masses, averaged over each edge's carriers at 300 K", "program": "The DFT code and BoltzTraP2 26.3.1", "known_error": "We have no test on bands as narrow as its holes', whose masses depend strongly on the functional, and whose real carriers often hop as small polarons, while in our tests the electrons' masses of 12 semiconductors were 8% off HSE06's."}, "notes": ["A carrier's mass is the harmonic mean over directions.", "The distance to the next band is the least at one k-point, among the states within 0.1 eV of the edge.", "Values are capped at 50 mₑ. A heavier mass is only rough, and the interpolation's noise can make it far too light.", "Coordinates of k are in the reciprocal axes of the conventional cell.", "The remaining notes are on the crystal's structure and ground state.", "r²SCAN puts Cu's and Ag's filled d levels too high, so such a compound's gap is typically 0.8 to 1.5 eV too narrow, and can close."], "caution": "Some of these results are doubtful; see the notes after them.", "values": {"electron_mass_mₑ": 0.74, "electron_masses_by_direction_mₑ": {"in the ab plane": 0.96, "along c": 0.5}, "electron_density_of_states_mass_mₑ": 0.74, "effective_density_of_conduction_states_at_300_K_per_cm3": 1.6e+19, "conduction_bottom_at": "Γ", "distance_to_the_next_conduction_band_eV": 1.65, "hole_mass_mₑ": 7.2, "hole_masses_by_direction_mₑ": {"in the ab plane": 4.9, "along c": "over 50"}, "hole_density_of_states_mass_mₑ": 27, "effective_density_of_valence_states_at_300_K_per_cm3": 3.4e+21, "valence_top_at": "zone-boundary point k = (0.5, 0, 0.5)", "distance_to_the_next_valence_band_eV": 0.0}, "structure": {"cell": {"a": 3.98, "c": 29.077}, "sites": [["Ag", "3a", 0, 0, 0], ["Sr", "6c", 0, 0, 0.2401], ["O", "6c", 0, 0, 0.07], ["Cl", "3b", 0, 0, 0.5]], "relaxed_in": "r²SCAN", "starting_structure": "a calculated one, made by putting other elements into a structure from the Materials Project or the Crystallography Open Database and relaxing it with the learned potential PET-OMat"}, "ground_state": {"method": "r²SCAN", "program": "dft", "energy_above_hull_meV_per_atom": 0, "magnetic_order": "none"}, "notes_on_the_results": {"notes": ["Holes, whose edge lies at the zone-boundary point k = (0.5, 0, 0.5): 4.94 mₑ in the ab plane and 88 along c, with a harmonic mean of 7.20. Their density-of-states mass, with all bands and valleys, is 26.6 mₑ. At the edge's own wavevector, the next band lies 0.04 eV lower. Among the states within 0.1 eV of the edge, that vertical distance falls to zero.", "HSE06 puts the valence top near k = (0.29, 0.29, 0), so the holes' masses may differ from these."]}, "run_times": {"this_property": ["r²SCAN single point with band energies, 5 runs (6 atoms, 100 k-points): from 4 s (bands at 1 k-point) to 20 s (bands at 223 k-points) on 4 vCPUs (Intel Xeon), summing to 60 s.", "r²SCAN single point with band energies, 2 runs (6 atoms, 100 k-points, bands at 320 k-points): 7 to 12 s each on 16 vCPUs (Intel Xeon).", "BoltzTraP2, band interpolation and Boltzmann transport (6 atoms, 4 bands, 537 irreducible k-points): 36 s on 4 vCPUs (AMD EPYC).", "Together these used 11 vCPU-minutes."]}}